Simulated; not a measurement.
{"formula": "HfTi2MnCo8", "space_group": "R3m", "property": "magnetic ground state among collinear orders", "method": {"name": "r²SCAN", "program": "dft", "known_error": "On metals of V to Ni other than oxides and halides in our tests, it told rightly whether a magnet has a net moment or is an antiferromagnet in 82 of 96, made strong magnets' net moments 14% too large on average, and gave moments to 13 of 22 that have no magnetic order. Its competing phases and elements may have used any of our builds. Put on one zero, their energies agreed within 0.13 meV per atom in nine of ten, but about one magnetic run in fifty ended in another state."}, "notes": ["The moments are spins alone, and a site's is that within a sphere whose radius is about 0.4 of its atom's shortest bond.", "A label such as Ti1 counts that element's sites, in the structure's order.", "The values with spin–orbit coupling rest on a further run, with no atom moved and the spins started along c. All the others leave it out.", "Moments that are too large can reverse the polarisation's sign, as they do in iron.", "r²SCAN puts the magnetic metals Cr, Fe and Co too low in energy beside many of their compounds, so one that has been made can seem unstable, most of all where that element is among its competing phases.", "In our tests r²SCAN made most magnetic metals' net moments too large, a few by over half. A weak moment can be several times too large, and even a large one may not be real."], "caution": "Some of these results are doubtful; see the notes after them.", "values": {"magnetic_order": "ferrimagnetic", "kind_of_order_is_decided_in_this_method": true, "net_moment_μB_per_formula_unit": 13.19, "magnetisation_T": 1.01, "site_moments_μB": {"Hf": -0.3, "Ti1": -0.74, "Ti2": -0.78, "Mn": 3.75, "Co1": 1.68, "Co2": 1.56, "Co3": 1.57, "Co4": 1.65}, "spin_polarisation_at_fermi_level_percent": -39, "with_spin_orbit": {"sizes_of_spin_moments_μB": {"Hf": 0.3, "Ti": 0.77, "Mn": 3.75, "Co": {"from": 1.56, "to": 1.68}}, "net_spin_moment_μB_per_formula_unit": 13.18}, "without_it_on_the_same_k_points": {"sizes_of_spin_moments_μB": {"Hf": 0.3, "Ti": 0.77, "Mn": 3.75, "Co": {"from": 1.56, "to": 1.68}}, "net_spin_moment_μB_per_formula_unit": 13.19}, "list_of_orders": [{"order": "parallel spins on Mn, Co1, Co2, Co3 and Co4 with Ti1 and Ti2 opposed", "energy_meV_per_magnetic_atom": 0}, {"order": "spins opposed in all of the Co2–Co3 pairs at 2.35 Å, none of the Co2–Co4 pairs at 2.36 Å, none of the Co1–Co4 pairs at 2.39 Å, none of the Co1–Co3 pairs at 2.41 Å and none of the Co1–Mn pairs at 2.79 Å", "energy_meV_per_magnetic_atom": 39}, {"order": "spins opposed in none of the Co2–Co3 pairs at 2.35 Å, all of the Co2–Co4 pairs at 2.36 Å, none of the Co1–Co4 pairs at 2.39 Å, none of the Co1–Co3 pairs at 2.41 Å and none of the Co1–Mn pairs at 2.79 Å", "energy_meV_per_magnetic_atom": 47}]}, "structure": {"cell": {"a": 4.748, "c": 23.325}, "sites": [["Hf", "3a", 0, 0, 0], ["Ti", "3a", 0, 0, 0.1279], ["Ti", "3a", 0, 0, 0.5051], ["Mn", "3a", 0, 0, 0.6259], ["Co", "3a", 0, 0, 0.314], ["Co", "3a", 0, 0, 0.8142], ["Co", "9b", 0.1659, 0.8341, 0.3991], ["Co", "9b", 0.1677, 0.8323, 0.8965]], "relaxed_in": "r²SCAN", "starting_structure": "a calculated one, made by putting other elements into a structure from the Materials Project or the Crystallography Open Database and relaxing it with the learned potential PET-OMat"}, "ground_state": {"method": "r²SCAN", "program": "dft", "energy_above_hull_meV_per_atom": 41}, "notes_on_the_results": {"notes": ["By their coarse meshes of k-points, the list's energies can be several meV off.", "The polarisation is averaged over about 0.1 eV, and is negative since it favours the minority spin.", "This is the lowest state found from 34 collinear starts. The list's distances and energies, per Mn or Co atom, are from rougher runs with fewer k-points, on the structure relaxed from parallel spins. With the two compared states relaxed and with the full k-points, the best other state whose large spins aren't parallel lies 36 meV per Mn or Co atom higher. The list leaves out further states, from +57 up."]}}